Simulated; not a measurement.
{"property": "core-level binding energies and their shifts (XPS)", "surface": "hydroxylated monoclinic ZrO₂(-111), with 4.5 bridging OH per nm²", "species": "MeSO3H (methanesulfonic acid), after a reaction on the surface. It is split into CH3O3S (bonded to the surface's Zr) and H (bonded to the surface's O). Within the adsorbate 1 O–H bond opened. Within the slab 1 Zr–O bond opened.", "structure_from": "r²SCAN+rVV10 in our DFT code relaxed it, after a search with a learned potential. That search was for the whole adsorbate and met this product on the way, so other products may lie lower, and the barrier to it wasn't calculated. In that functional it lies at -2.82 eV from the clean slab and the free adsorbate.", "series": ["Core levels of the products of the adsorption of MeSO3H on hydroxylated crystalline oxides, changing the oxide"], "slab": "The slab was cut from the bulk crystal, with 3 trilayers, of which the lowest is held. Water was split on it, at places that were sought with the learned potential PET-MAD and ranked in r²SCAN+rVV10. Its back has the same ending, which is held too. Here its cell has 16 H, 81 O, 36 Zr, C and S in all, on 1.33 nm², which makes 0.75 of the added species per nm². Every OH bridges two Zr, whereas half of those on the like face of HfO₂ are terminal, so the two differ in their sites as well as their cation.", "definition": "A binding energy is the energy that takes one electron out of that atom's core shell, with the other electrons relaxed and the nuclei held, as in the main line of an X-ray photoelectron spectrum (XPS). It counts from the clean face's vacuum level, with the substrate's own lines held where they are on the clean face, as spectra are aligned in practice. A measured spectrum counts from the sample's Fermi level, and so lies several eV lower, so it's the distances between the lines here, the substrate's included, that compare with one. A shift is this line less the other, so that a positive one is a higher binding energy. Its initial-state part is the change in the depth of the shell's Kohn–Sham level without a hole, and its final-state part is the rest, which is negative where the hole is better screened. Satellites, multiplets and vibrations are left out.", "method": "Plane-wave PAW DFT in VASP 6.6.1, in r²SCAN, HSE06 and PBEsol, all on that one structure, with a cutoff of 450 eV, real-space projectors, Gaussian smearing of 0.05 eV, the Γ point, and the Coulomb kernel cut off across the vacuum. The PAW files are H, O, Zr_sv, C and S_GW. Each energy is the difference of two self-consistent total energies, with and without the hole (ΔSCF). The hole is spherical and has no spin, and the rest of the core is frozen. The runs have no spin. The electron leaves the slab. Our own classical correction turns the thin slab, with a hole in every cell, into a thick solid with one hole. It treats the hole as a charge in a layered dielectric (after Komsa and Pasquarello, Phys. Rev. Lett. 110, 095505, 2013), whose permittivity is the slab's own answer to a field in r²SCAN. With a hole the bands' fillings are held, with few or no empty bands, so VASP's warnings of too few bands and of their order are expected. The energy is minimised until a step gains under 3 meV, or for at most 16 steps (twice, if those still gain over 30), in PBEsol from the ground state's orbitals, and then in each other functional from the last one's. That aims at the state which grows out of the ground state, though where the hole pulls an empty level down, electrons can drift into it. Charges are Bader's, from critic2, and count the hole's own. They're only a rough guide to a shift, since a hole makes its atom's basin swell, and the border between two atoms of one element moves easily. So a species' gain of Bader electrons overstates what the hole draws from the slab, most of all where its atom is bonded to the surface. A bond here is a distance within about 0.4 Å of the sum of two covalent radii.", "scale": "The calculation gives only differences, so each functional is made to match one measured line of each element, which no shift depends on: O 1s at 539.9 eV in H2O gas (as given by Ozaki et al., 2016); S 2p3/2 at 170.2 eV in H2S gas (as given by Jolly, 1980); C 1s at 290.84 eV in CH4 gas (as given by Wang and Chong, 2025); Zr 3d5/2 at 178.8 eV from the Fermi level in zirconium (as given by the X-Ray Data Booklet), with HSE06 made to match r²SCAN on ZrCl4 gas instead. ", "known_errors": "Our lab check was on OH, water and small molecules on oxides, half of them on TiO₂. r²SCAN missed 14 measured shifts between two lines of one element in one sample by 0.30 eV on average, or 11% of their mean size (HSE06 by 0.31 eV and PBEsol by 0.29 eV), and by 1.1 at most, and had the right sign in 14 of the 14 of 0.2 eV or more. It missed 4 distances between lines of unlike elements by 0.34 eV on average, or 0.16% (HSE06 by 0.26 eV and PBEsol by 0.53 eV), and by 0.5 at most. That met our own marks. It had no case like this one, with such a species on this sort of substrate, so these values' errors may be larger. A transition metal's own line in a compound is less sure: r²SCAN missed 6 measured shifts of Ti, Cr, Fe and Co between gases by 0.45 eV on average, or 18% (HSE06 by 0.30 eV). The scale of Zr is set in a metallic crystal, and carries over to other materials less well. On such scales r²SCAN's binding energies of gases were off from measurements by -0.1 to +0.1 eV for Sn, -1.2 to -0.3 eV for Ti, -1.1 to -0.3 eV for Cr, +0.3 to +0.4 eV for Fe and +0.2 to +0.9 eV for Co (at most 0.3%), and no other element was tested. A distance between such a line and another element's has that error too, and shifts between like compounds should be surer. On the molecules by which we chose the PAW files, r²SCAN's shifts differed on average from those of all-electron PySCF, whose whole core relaxes, by 0.03 eV for O (2%; 8 molecules; 0.05 eV in the final-state part alone), 0.29 eV for S (6%; 6 molecules; 0.05 eV in the final-state part alone), 0.05 eV for C (1%; 10 molecules; 0.03 eV in the final-state part alone) and 0.05 eV for Zr (2%; 4 molecules; 0.05 eV in the final-state part alone). In tests on a few insulators and semiconductors, a line moved by 0.03 eV on average and 0.16 at most with the holes twice as far apart, at the same coverage (21 holes, in PBEsol); by 0.03 eV on average and 0.10 at most with a thicker slab (9 holes, in PBEsol); by 0.01 eV on average and 0.08 at most with a finer k-mesh (15 holes, in PBEsol); by 0.03 eV on average and 0.13 at most with a cutoff of 600 eV and exact projectors (9 holes, in r²SCAN). Between our thin slabs of one compound, the distance of the substrate's own lines from each other varies by up to about 0.4 eV (0.7 in SrTiO₃). No shift of a surface species from a free molecule was checked against measurements, and such a one also has the error of the face's vacuum level. The lines are for this coverage, and include the field of the species in the other cells. In three PBEsol tests outside metals, a quarter of the coverage moved a line by 0.14 to 0.37 eV, or 14 to 27% of the species' change to the vacuum level. A line also depends on its structure: bonds 0.02 Å shorter moved one molecule's Hf 4f by 0.22 eV.", "substrate": {"about": "Its own lines are of a hole on one atom near the clean slab's middle, which is only 5 Å under its outermost atoms, moved by their initial-state shifts to the mean of that element's atoms there.", "binding_energy_eV": {"Zr 3d5/2": {"r²SCAN": 186.1, "HSE06": 186.12, "PBEsol": 185.78}, "O 1s": {"r²SCAN": 534.66, "HSE06": 534.63, "PBEsol": 534.83}}, "standard_deviation_of_those_atoms'_levels_in_r²SCAN_eV": {"Zr": 0.05, "O": 0.22}, "electronic_permittivity_in_the_slab's_middle_in_r²SCAN": 4.9, "change_of_the_vacuum_level_from_the_clean_face's_in_r²SCAN_eV": -0.38}, "lines": [{"line": "O 1s", "atom": "O1", "which_is": "O in CH3O3S, bonded to S, and to Zr of the surface", "atoms_like_it_with_itself": 2, "bond_lengths_ang": {"S": [1.47], "surface Zr": [2.36]}, "height_over_the_clean_face's_outermost_heavy_atom_ang": 0.7, "binding_energy_eV": {"r²SCAN": 537.16, "HSE06": 537.15, "PBEsol": 537.17}, "shifts": [{"from": "the substrate's own line", "eV": {"r²SCAN": 2.5, "HSE06": 2.52, "PBEsol": 2.34}, "initial-state_part_in_r²SCAN_eV": 1.28, "final-state_part_in_r²SCAN_eV": 1.22}, {"from": "free MeSO3H's O bonded to S", "eV": {"r²SCAN": -1.28, "HSE06": -1.29, "PBEsol": -1.35}, "initial-state_part_in_r²SCAN_eV": 0.4, "final-state_part_in_r²SCAN_eV": -1.68}], "in_r²SCAN": {"bader_charge_without_and_with_the_hole_e": [-1.38, -0.79], "species'_gain_of_bader_electrons_with_the_hole": 0.16, "range_of_the_like_atoms'_initial-state_shifts_from_this_one_eV": [0.0, 0.22], "correction_for_the_hole's_images_already_included_eV": 2.58}}, {"line": "S 2p3/2", "atom": "S2", "which_is": "S in CH3O3S, bonded to 3 O and C", "atoms_like_it_with_itself": 1, "bond_lengths_ang": {"O": [1.44, 1.47, 1.5], "C": [1.76]}, "height_over_the_clean_face's_outermost_heavy_atom_ang": 1.3, "binding_energy_eV": {"r²SCAN": 173.59, "HSE06": 173.79, "PBEsol": 173.22}, "shifts": [{"from": "free MeSO3H's S bonded to 3 O and C", "eV": {"r²SCAN": -1.28, "HSE06": -1.28, "PBEsol": -1.33}, "initial-state_part_in_r²SCAN_eV": 0.24, "final-state_part_in_r²SCAN_eV": -1.52}], "in_r²SCAN": {"bader_charge_without_and_with_the_hole_e": [3.22, 2.37], "species'_gain_of_bader_electrons_with_the_hole": 0.16, "correction_for_the_hole's_images_already_included_eV": 2.66}}, {"line": "C 1s", "atom": "C3", "which_is": "C in CH3O3S, bonded to 3 H and S", "atoms_like_it_with_itself": 1, "bond_lengths_ang": {"H": [1.09, 1.09, 1.09], "S": [1.76]}, "height_over_the_clean_face's_outermost_heavy_atom_ang": 2.8, "binding_energy_eV": {"r²SCAN": 291.12, "HSE06": 291.2, "PBEsol": 291.06}, "shifts": [{"from": "free MeSO3H's C bonded to 3 H and S", "eV": {"r²SCAN": -1.01, "HSE06": -1.0, "PBEsol": -1.05}, "initial-state_part_in_r²SCAN_eV": 0.12, "final-state_part_in_r²SCAN_eV": -1.13}], "in_r²SCAN": {"bader_charge_without_and_with_the_hole_e": [-0.17, -1.21], "species'_gain_of_bader_electrons_with_the_hole": 0.12, "correction_for_the_hole's_images_already_included_eV": 2.87}}, {"line": "O 1s", "atom": "O4", "which_is": "O in CH3O3S, bonded to S", "atoms_like_it_with_itself": 1, "bond_lengths_ang": {"S": [1.44]}, "hydrogen_bonds": ["accepted from O, 2.12 Å from the H"], "height_over_the_clean_face's_outermost_heavy_atom_ang": 1.5, "binding_energy_eV": {"r²SCAN": 537.02, "HSE06": 537.01, "PBEsol": 537.04}, "shifts": [{"from": "the substrate's own line", "eV": {"r²SCAN": 2.35, "HSE06": 2.38, "PBEsol": 2.21}, "initial-state_part_in_r²SCAN_eV": 0.97, "final-state_part_in_r²SCAN_eV": 1.38}, {"from": "free MeSO3H's O bonded to S", "eV": {"r²SCAN": -1.42, "HSE06": -1.44, "PBEsol": -1.48}, "initial-state_part_in_r²SCAN_eV": 0.09, "final-state_part_in_r²SCAN_eV": -1.51}], "in_r²SCAN": {"bader_charge_without_and_with_the_hole_e": [-1.34, -0.74], "species'_gain_of_bader_electrons_with_the_hole": 0.14, "correction_for_the_hole's_images_already_included_eV": 2.66}}, {"line": "Zr 3d5/2", "atom": "Zr5", "which_is": "surface Zr bonded to 6 O, and to O of the species", "atoms_like_it_with_itself": 1, "bond_lengths_ang": {"O": [2.03, 2.05, 2.1, 2.12, 2.2, 2.3], "species O": [2.36]}, "height_over_the_clean_face's_outermost_heavy_atom_ang": -1.6, "binding_energy_eV": {"r²SCAN": 185.87, "HSE06": 185.88, "PBEsol": 185.58}, "shifts": [{"from": "the substrate's own line", "eV": {"r²SCAN": -0.23, "HSE06": -0.25, "PBEsol": -0.21}, "initial-state_part_in_r²SCAN_eV": -0.35, "final-state_part_in_r²SCAN_eV": 0.12}], "in_r²SCAN": {"bader_charge_without_and_with_the_hole_e": [2.66, 2.72], "correction_for_the_hole's_images_already_included_eV": 2.23}}, {"line": "Zr 3d5/2", "atom": "Zr6", "which_is": "surface Zr bonded to 6 O, and to O of the species", "atoms_like_it_with_itself": 1, "bond_lengths_ang": {"O": [2.05, 2.11, 2.13, 2.18, 2.2, 2.2], "species O": [2.31]}, "height_over_the_clean_face's_outermost_heavy_atom_ang": -1.8, "binding_energy_eV": {"r²SCAN": 186.27, "HSE06": 186.31, "PBEsol": 185.94}, "shifts": [{"from": "the substrate's own line", "eV": {"r²SCAN": 0.16, "HSE06": 0.18, "PBEsol": 0.16}, "initial-state_part_in_r²SCAN_eV": 0.1, "final-state_part_in_r²SCAN_eV": 0.06}], "in_r²SCAN": {"bader_charge_without_and_with_the_hole_e": [2.65, 2.7], "correction_for_the_hole's_images_already_included_eV": 2.24}}, {"line": "O 1s", "atom": "O7", "which_is": "surface O bonded to 2 H and Zr", "atoms_like_it_with_itself": 1, "bond_lengths_ang": {"H": [0.97, 0.97], "Zr": [2.36]}, "hydrogen_bonds": ["donated to O, 1.96 Å from the H"], "height_over_the_clean_face's_outermost_heavy_atom_ang": 0.9, "binding_energy_eV": {"r²SCAN": 538.68, "HSE06": 538.72, "PBEsol": 538.56}, "shifts": [{"from": "the substrate's own line", "eV": {"r²SCAN": 4.02, "HSE06": 4.09, "PBEsol": 3.73}, "initial-state_part_in_r²SCAN_eV": 1.97, "final-state_part_in_r²SCAN_eV": 2.05}], "in_r²SCAN": {"bader_charge_without_and_with_the_hole_e": [-1.33, null], "correction_for_the_hole's_images_already_included_eV": 2.53}}], "agreement_of_the_functionals": {"shifts_whose_sign_they_agree_on": 9, "shifts_whose_sign_they_disagree_on": 0, "their_mean_span": "0.11 eV, or 7% of the shifts' mean size"}, "clean_face's_top_atoms'_binding_energies_in_r²SCAN_eV": ["O bonded to H and 2 Zr, 0.0 Å deep: 535.68", "O bonded to H and 2 Zr, 0.3 Å deep: 536.22", "Zr bonded to 7 O, 1.2 Å deep: 186.55", "O bonded to 3 Zr, 1.2 Å deep: 534.07", "Zr bonded to 6 O, 1.7 Å deep: 185.88", "O bonded to 4 Zr, 2.6 Å deep: 534.58", "Zr bonded to 7 O, 2.0 Å deep: 186.24", "O bonded to 3 Zr, 1.8 Å deep: 534.34", "O bonded to 3 Zr, 2.8 Å deep: 534.17"], "structure": {"about": "In Å, with z along the outward normal. The atoms with lines are numbered, and the rest of the species and the slab's nearest atoms follow.", "cell_ang": [[11.97, 0.0, 0.0], [-4.981, 11.115, 0.0], [0.0, 0.0, 24.0]], "atoms": ["O1 0.00 0.00 0.00", "S2 0.92 -0.98 0.60", "C3 1.35 -0.30 2.17", "O4 0.35 -2.29 0.83", "Zr5 -0.73 -0.09 -2.24", "Zr6 2.40 -1.32 -2.43", "O7 4.72 0.25 0.29", "O 2.22 -1.04 -0.14", "H 2.07 -0.97 2.65", "H 0.44 -0.23 2.76", "H 1.78 0.69 2.01", "H 4.28 1.11 0.22", "H 4.01 -0.42 0.34", "O -0.75 -0.43 -4.24", "O -1.12 1.90 -1.97", "O 0.46 -1.94 -2.12", "O -1.99 -1.62 -1.56", "O 2.81 -3.30 -3.03", "O 1.30 0.51 -2.42", "H 1.12 -3.93 -0.27", "O 4.41 -1.75 -1.71", "O 2.02 -1.36 -4.60", "O 3.69 0.28 -3.20", "O -2.86 0.38 -2.98", "H 0.93 2.07 -0.52", "Zr 5.45 0.21 -1.95", "O 4.32 2.09 -1.54", "O 0.74 -4.50 -0.95", "O -4.84 -0.84 -0.97", "H -4.38 -0.32 -0.30", "Zr -1.00 -3.53 -1.88", "O 1.31 2.87 -0.92", "Zr 3.14 -3.21 -5.13", "Zr -2.50 0.51 -5.08", "Zr -3.73 -1.61 -2.67"]}, "run_times": ["the ground state of a slab in VASP, in PBEsol and then r²SCAN and then HSE06, with its answer to a field (135 atoms): 3,087 s on 16 vCPUs (AMD EPYC).", "a core hole of a slab in VASP, in PBEsol and then r²SCAN and then HSE06, 7 runs (135 atoms): 1,692 to 2,912 s each on 16 vCPUs (AMD EPYC, Intel Xeon)."]}